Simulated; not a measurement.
{"series": "Loss of a proton from Ge(IV) with n × silicate, at a net charge of 0", "what_changes": "the number of ligands, n", "about": "These values are gathered from the members' own records, and the series may have further members that aren't given here. A pair of members is compared in the methods that have both. The methods disagree on it if two put it in opposite orders, each by more than any stated margin, and it's otherwise too close to tell if one is within that margin. Signs are counted likewise. A percentage is null where the mean size is within the margin. Agreement between methods doesn't show that they're right.", "quantities": [{"quantity": "pKa, with 12 outer waters", "methods_and_checks": ["Single points in def2-TZVPD and SMD water, with any CCSD(T) in a local approximation (DLPNO) and near its basis limit, on B3LYP-D4's structures and vibrations of the lowest forms that a learned potential proposed, at 25 °C. Any CCSD(T) has ωB97M-V's outer waters. All methods share their arrangements, which scatter by about 6 kJ/mol a solute, so small differences between members may be chance. Against 183 pKa values of complexes and oxoacids that were measured, or follow from measured constants, ωB97M-V's values with 12 outer waters were 1.6 powers of ten off on average (26% of their mean size), with a mean error of −0.3. The other methods' average misses were: PBE0-D3(BJ) 2.2, r²SCAN-D4 2.6, CCSD(T) 2.1 (on 81). Between like-charged cases that differ only in the ion or the ligand, the 1548 changes were off by 55% of their measured mean size, and 90% of the 1221 of a power of ten or more had the right sign. Within one oxidation state, the 563 changes were off by 80% of their measured mean size, and 85% of the 362 of a power of ten or more had the right sign. The check of ωB97M-V, whose marks were 2 powers of ten, 50% and 85%, was missed. "], "members": [{"member": "n = 1", "note": "[Ge(H₃SiO₄)(OH)₃] + H₂O ⇌ [Ge(H₃SiO₄)(OH)₄]⁻ + H⁺.", "ωB97M-V": 8.2, "PBE0-D3(BJ)": 9.4, "r²SCAN-D4": 7.2, "CCSD(T)": 11.0}, {"member": "n = 2", "note": "[Ge(H₃SiO₄)₂(OH)₂] + 2 H₂O ⇌ [Ge(H₃SiO₄)₂(OH)₃(H₂O)]⁻ + H⁺.", "ωB97M-V": 6.1, "PBE0-D3(BJ)": 7.3, "r²SCAN-D4": 3.5}], "agreement": {"margin": 0.5, "all methods": {"on_each_member's_sign": {"agree": 2, "disagree": 0}, "on_each_pair's_order": {"agree": 1, "disagree": 0}}, "PBE0-D3(BJ) against ωB97M-V": {"on_each_member's_sign": {"agree": 2, "disagree": 0}, "on_each_pair's_order": {"agree": 1, "disagree": 0}, "mean_difference": 1.2, "mean_absolute_difference_as_percent_of_the_mean_size": 16.8, "mean_absolute_difference_in_changes_between_members_as_percent_of_their_mean_size": 0.0}, "r²SCAN-D4 against ωB97M-V": {"on_each_member's_sign": {"agree": 2, "disagree": 0}, "on_each_pair's_order": {"agree": 1, "disagree": 0}, "mean_difference": -1.8, "mean_absolute_difference_as_percent_of_the_mean_size": 25.2, "mean_absolute_difference_in_changes_between_members_as_percent_of_their_mean_size": 76.2}}}, {"quantity": "pKa, with no outer waters", "methods_and_checks": ["Single points in def2-TZVPD and SMD water, with any CCSD(T) in a local approximation (DLPNO) and near its basis limit, on B3LYP-D4's structures and vibrations of the lowest forms that a learned potential proposed, at 25 °C. Each species' form was chosen by ωB97M-V, allowing for outer waters, and so needn't be its lowest without them, or in another method. Against 184 pKa values of complexes and oxoacids that were measured, or follow from measured constants, ωB97M-V's values with no outer waters were 3.7 powers of ten off on average (61% of their mean size), with a mean error of −1.6. The other methods' average misses were: PBE0-D3(BJ) 3.7, r²SCAN-D4 3.6, LC-ωPBE-D3(BJ) 3.8, CCSD(T) 4.3 (on 98). Between like-charged cases that differ only in the ion or the ligand, the 1583 changes were off by 91% of their measured mean size, and 87% of the 1256 of a power of ten or more had the right sign. Within one oxidation state, the 564 changes were off by 118% of their measured mean size, and 85% of the 363 of a power of ten or more had the right sign. The check of ωB97M-V, whose marks were 2 powers of ten, 50% and 85%, was missed. "], "members": [{"member": "n = 1", "note": "[Ge(H₃SiO₄)(OH)₃] + H₂O ⇌ [Ge(H₃SiO₄)(OH)₄]⁻ + H⁺.", "ωB97M-V": 6.5, "PBE0-D3(BJ)": 9.9, "r²SCAN-D4": 7.0, "LC-ωPBE-D3(BJ)": 10.6, "CCSD(T)": 11.1}, {"member": "n = 2", "note": "[Ge(H₃SiO₄)₂(OH)₂] + H₂O ⇌ [Ge(H₃SiO₄)₂(OH)₃]⁻ + H⁺.", "ωB97M-V": 5.5, "PBE0-D3(BJ)": 8.8, "r²SCAN-D4": 5.9, "LC-ωPBE-D3(BJ)": 9.3, "CCSD(T)": 10.2}], "agreement": {"margin": 0.5, "all methods": {"on_each_member's_sign": {"agree": 2, "disagree": 0}, "on_each_pair's_order": {"agree": 1, "disagree": 0}}, "PBE0-D3(BJ) against ωB97M-V": {"on_each_member's_sign": {"agree": 2, "disagree": 0}, "on_each_pair's_order": {"agree": 1, "disagree": 0}, "mean_difference": 3.35, "mean_absolute_difference_as_percent_of_the_mean_size": 55.8, "mean_absolute_difference_in_changes_between_members_as_percent_of_their_mean_size": 10.0}, "r²SCAN-D4 against ωB97M-V": {"on_each_member's_sign": {"agree": 2, "disagree": 0}, "on_each_pair's_order": {"agree": 1, "disagree": 0}, "mean_difference": 0.45, "mean_absolute_difference_as_percent_of_the_mean_size": 7.5, "mean_absolute_difference_in_changes_between_members_as_percent_of_their_mean_size": 10.0}, "LC-ωPBE-D3(BJ) against ωB97M-V": {"on_each_member's_sign": {"agree": 2, "disagree": 0}, "on_each_pair's_order": {"agree": 1, "disagree": 0}, "mean_difference": 3.95, "mean_absolute_difference_as_percent_of_the_mean_size": 65.8, "mean_absolute_difference_in_changes_between_members_as_percent_of_their_mean_size": 30.0}, "CCSD(T) against ωB97M-V": {"on_each_member's_sign": {"agree": 2, "disagree": 0}, "on_each_pair's_order": {"agree": 1, "disagree": 0}, "mean_difference": 4.65, "mean_absolute_difference_as_percent_of_the_mean_size": 77.5, "mean_absolute_difference_in_changes_between_members_as_percent_of_their_mean_size": 10.0}}}]}